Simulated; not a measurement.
{"material": "amorphous Sc₀.₈Zr₀.₂O₁.₆ on monolayer WSe₂", "family": "amorphous insulators on monolayer channels", "design": {"channel": "WSe2", "host": "Sc", "guest": "Zr", "share": 0.2, "nitrogen": 0}, "what": "one periodic stack of amorphous Sc₀.₈Zr₀.₂O₁.₆ and monolayer WSe₂, with two interfaces", "formula": "Sc40W12Zr10H8O84Se24", "method": "A stack is periodic, with one perfect trigonal prismatic sheet of 12 formula units between the two faces of a film of the insulator. The film was melted and quenched alone by the learned potential PET-MAD, with every mass set to 25 u, and four hydrogens on each face, which extra anions balance (two H₂O in an oxide). Restraints kept it within 21 Å, the anions apart, and each hydrogen on an anion near its face. That potential, with D3's dispersion, laid the sheet on the film and set the stack's height. Then r²SCAN+rVV10 relaxed its atoms for up to about eight steps at Γ, and r²SCAN at one other k-point lined up the sheet and the film's middle by the potentials at their atoms. The insulator's edges are medians over 6 cells of the glass alone, which PET-MAD quenched and r²SCAN relaxed. They are from PBE0 with 1/ε∞ of exact exchange, in one snapshot of PET-MAD's zero-point and 300 K vibrations. The sheet is cut from the 2H crystal, as r²SCAN+rVV10 relaxes that. Its edges are the free sheet's in HSE06, each moved as spin–orbit coupling moves r²SCAN's. The code is our DFT code, but for the crystal, the spin–orbit shifts and the glass's ε∞, which are VASP's.", "check_against_measurements": {"summary": "This method failed its check, against 20 barriers for holes by photoemission on MoS₂ and WS₂ of one or more layers. A change of insulator was 1.31 eV off (root mean square), where 0.5 was allowed and predicting no change gives 1.28. The values were 1.0 eV off, and the worst, one each of TiO₂ and ZnO, 2.5 eV. Three changes of channel on silica were 0.95 eV off, against 0.57. Six conduction edges by internal photoemission were from 0.4 eV too low to 1.4 eV too high. These figures are from before hydrogen was tethered to the anions in the melt. The channel's gap, which the barrier for electrons subtracts, is unchecked, as are the density, the permittivity and the bonds.", "properties": {}}, "caveats": ["The barriers rest on the dipoles of the film's faces, which the potential and the assumed amount of hydrogen set, and the standard errors leave that out. The potential feels no long-range field, and nothing keeps a film unpolarised. So a stack's barriers are for the film's middle, between faces whose own can differ by 2 eV. An insulator that is grown on a sheet may meet it quite differently, and its screening of the sheet's gap isn't included.", "A stack has a gap if r²SCAN gives it over 0.3 eV at its one k-point. The others are averaged in, and the mean is unsound if they are the majority.", "By our own rule, a cell is partly crystallised if its cations' strongest Bragg peak is over half a perfect crystal's. Glassy ones have 0.15 to 0.4 of it, and some lie between.", "The hybrid's gaps of these glasses can miss those of real films by about 2 eV either way. Silica's is 9.9 eV against a measured 8.9 (Afanas'ev and Stesmans, 2000).", "The quick quench leaves defects in some films, such as molecules of water, or silicon with under four anions."], "this_stack": {"electron_barrier_ev": 1.239, "hole_barrier_ev": 2.747, "r2scan_gap_at_one_k_point_ev": 2.248}, "mean_of_all_stacks": {"electron_barrier_ev": 1.737, "hole_barrier_ev": 2.249, "percent_with_a_gap": 100.0}, "partly_crystallised": false, "strongest_bragg_peak_of_the_cations": 0.253, "closest_pair_across_without_hydrogen": {"atoms": "Se–O", "angstrom": 3.04}, "hydrogens_on_no_anion": 0, "quench_ps": 14.1, "structure_from_learned_potential": {"lattice_angstrom": [[11.424, 0.0, 0.0], [-5.712, 9.894, 0.0], [0.0, 0.0, 24.704]], "sites_fractional": [["W", 0.1851, 0.69, 0.0589], ["Se", 0.8519, 0.3573, 0.9907], ["Se", 0.8481, 0.3568, 0.1262], ["W", 0.3497, 0.0228, 0.0572], ["Se", 0.0192, 0.6895, 0.9921], ["Se", 0.0173, 0.6911, 0.1255], ["W", 0.1838, 0.191, 0.058], ["Se", 0.8534, 0.8595, 0.9896], ["Se", 0.8502, 0.8572, 0.1247], ["W", 0.3502, 0.5238, 0.0578], ["Se", 0.018, 0.1919, 0.9907], ["Se", 0.0175, 0.1898, 0.1259], ["W", 0.5174, 0.8568, 0.0573], ["Se", 0.1827, 0.5229, 0.9912], ["Se", 0.1849, 0.5234, 0.1262], ["W", 0.5179, 0.3593, 0.0566], ["Se", 0.1836, 0.0241, 0.9903], ["Se", 0.1846, 0.0241, 0.1252], ["W", 0.6848, 0.6935, 0.0559], ["Se", 0.3498, 0.3574, 0.99], ["Se", 0.3525, 0.358, 0.125], ["W", 0.8517, 0.0244, 0.0576], ["Se", 0.5157, 0.6901, 0.9895], ["Se", 0.5183, 0.691, 0.1243], ["W", 0.6849, 0.1902, 0.0575], ["Se", 0.3496, 0.8557, 0.9904], ["Se", 0.3525, 0.8587, 0.1253], ["W", 0.8513, 0.5242, 0.0579], ["Se", 0.5179, 0.1906, 0.9901], ["Se", 0.5164, 0.1911, 0.1228], ["W", 0.0179, 0.858, 0.0578], ["Se", 0.6864, 0.5255, 0.9894], ["Se", 0.6848, 0.5287, 0.1223], ["W", 0.0171, 0.3568, 0.059], ["Se", 0.6849, 0.0239, 0.9901], ["Se", 0.6842, 0.023, 0.1244], ["Sc", 0.9318, 0.9698, 0.6559], ["O", 0.6802, 0.8079, 0.4728], ["Zr", 0.8044, 0.6782, 0.3559], ["Zr", 0.8458, 0.5542, 0.4771], ["O", 0.2421, 0.5961, 0.3558], ["Sc", 0.5525, 0.8376, 0.5236], ["O", 0.1944, 0.4894, 0.5795], ["Sc", 0.8538, 0.1736, 0.3424], ["O", 0.0077, 0.4399, 0.6558], ["Sc", 0.3212, 0.2178, 0.4692], ["Sc", 0.7557, 0.8842, 0.7515], ["O", 0.8879, 0.7951, 0.2924], ["O", 0.8347, 0.3937, 0.4259], ["O", 0.5848, 0.1536, 0.7244], ["O", 0.7436, 0.7443, 0.8084], ["Sc", 0.3281, 0.1094, 0.354], ["O", 0.962, 0.5381, 0.5477], ["O", 0.3625, 0.5702, 0.6735], ["Sc", 0.2408, 0.7678, 0.328], ["Sc", 0.3474, 0.961, 0.5468], ["O", 0.5875, 0.1578, 0.4196], ["O", 0.1672, 0.1767, 0.4114], ["O", 0.7673, 0.21, 0.6219], ["Sc", 0.2363, 0.3461, 0.3629], ["O", 0.3626, 0.2582, 0.7161], ["O", 0.6471, 0.0478, 0.5196], ["O", 0.2978, 0.0284, 0.4426], ["O", 0.7278, 0.889, 0.5777], ["Sc", 0.9418, 0.7773, 0.8105], ["Sc", 0.5724, 0.322, 0.7267], ["O", 0.3801, 0.5164, 0.405], ["O", 0.051, 0.6091, 0.3069], ["O", 0.9126, 0.2519, 0.5115], ["Sc", 0.0109, 0.7254, 0.5858], ["Zr", 0.8271, 0.6462, 0.6909], ["O", 0.5093, 0.246, 0.3079], ["Zr", 0.5643, 0.747, 0.6515], ["O", 0.7229, 0.6206, 0.5126], ["O", 0.8839, 0.0753, 0.7155], ["O", 0.984, 0.1571, 0.6122], ["O", 0.4018, 0.9774, 0.338], ["O", 0.5235, 0.5632, 0.6006], ["Sc", 0.3416, 0.1368, 0.6401], ["Sc", 0.425, 0.4274, 0.663], ["O", 0.8292, 0.0251, 0.8164], ["O", 0.8261, 0.0959, 0.4175], ["O", 0.2825, 0.1032, 0.5498], ["O", 0.2038, 0.7868, 0.5752], ["Sc", 0.8336, 0.4091, 0.6155], ["Sc", 0.3393, 0.6469, 0.7479], ["O", 0.7116, 0.3681, 0.525], ["O", 0.9518, 0.1068, 0.2888], ["Sc", 0.2969, 0.3193, 0.7857], ["O", 0.775, 0.4245, 0.6933], ["O", 0.3969, 0.8552, 0.4915], ["Sc", 0.0558, 0.4417, 0.5234], ["O", 0.6313, 0.6893, 0.3722], ["O", 0.1343, 0.0631, 0.6544], ["O", 0.2297, 0.7806, 0.4091], ["O", 0.9586, 0.8715, 0.591], ["O", 0.8993, 0.8802, 0.3935], ["O", 0.4549, 0.7793, 0.5948], ["O", 0.4377, 0.2845, 0.3998], ["Sc", 0.0095, 0.9724, 0.3256], ["O", 0.6851, 0.5119, 0.4211], ["O", 0.5833, 0.6519, 0.2649], ["O", 0.0259, 0.7038, 0.6701], ["O", 0.3658, 0.4498, 0.3009], ["O", 0.1526, 0.3254, 0.7269], ["O", 0.0426, 0.3207, 0.3734], ["O", 0.2109, 0.1706, 0.3088], ["O", 0.8846, 0.2906, 0.7601], ["O", 0.7054, 0.4932, 0.3156], ["Sc", 0.2624, 0.6721, 0.6165], ["Sc", 0.3166, 0.6604, 0.4386], ["O", 0.1195, 0.5267, 0.4544], ["O", 0.6101, 0.528, 0.7124], ["O", 0.3786, 0.5248, 0.7977], ["O", 0.556, 0.7302, 0.7403], ["Sc", 0.1778, 0.7814, 0.7348], ["O", 0.6996, 0.9795, 0.3252], ["Sc", 0.1534, 0.0239, 0.7378], ["Sc", 0.556, 0.5825, 0.4531], ["Sc", 0.613, 0.4567, 0.5669], ["O", 0.7525, 0.781, 0.6718], ["Sc", 0.3449, 0.4581, 0.5475], ["O", 0.7993, 0.5771, 0.6113], ["O", 0.4346, 0.0336, 0.6156], ["Sc", 0.4552, 0.9675, 0.6913], ["O", 0.1353, 0.1357, 0.7946], ["Sc", 0.7536, 0.1563, 0.6995], ["O", 0.5096, 0.3808, 0.8001], ["O", 0.6294, 0.9462, 0.6841], ["Sc", 0.5368, 0.4535, 0.2726], ["O", 0.425, 0.6285, 0.4994], ["Sc", 0.1164, 0.3432, 0.6496], ["Zr", 0.5731, 0.579, 0.7867], ["O", 0.4908, 0.8124, 0.3949], ["Zr", 0.9972, 0.2046, 0.7813], ["Zr", 0.4443, 0.6437, 0.3309], ["Sc", 0.0299, 0.4962, 0.3808], ["Zr", 0.8404, 0.8347, 0.5235], ["Sc", 0.1028, 0.8498, 0.4252], ["O", 0.3162, 0.765, 0.6851], ["O", 0.9682, 0.0325, 0.5075], ["Zr", 0.6552, 0.2741, 0.2539], ["O", 0.9551, 0.772, 0.8883], ["Sc", 0.7091, 0.8927, 0.3977], ["O", 0.9462, 0.6538, 0.402], ["O", 0.943, 0.8792, 0.7318], ["Sc", 0.73, 0.2221, 0.4782], ["Zr", 0.638, 0.3371, 0.3793], ["Sc", 0.1239, 0.1315, 0.5688], ["O", 0.8929, 0.613, 0.7648], ["O", 0.3853, 0.8487, 0.7734], ["O", 0.3992, 0.7665, 0.2833], ["O", 0.9822, 0.7665, 0.4982], ["O", 0.5909, 0.3799, 0.2144], ["O", 0.2695, 0.3136, 0.6126], ["O", 0.1358, 0.8782, 0.7903], ["O", 0.1299, 0.3326, 0.8398], ["O", 0.523, 0.3259, 0.6327], ["Sc", 0.0137, 0.1803, 0.4535], ["Sc", 0.8057, 0.0998, 0.5701], ["Sc", 0.4323, 0.9578, 0.4212], ["O", 0.5879, 0.0903, 0.2325], ["O", 0.4643, 0.4026, 0.5054], ["O", 0.1447, 0.5972, 0.7613], ["O", 0.1861, 0.2852, 0.508], ["Sc", 0.5357, 0.9584, 0.2914], ["O", 0.1476, 0.9204, 0.3469], ["O", 0.7693, 0.2874, 0.3209], ["O", 0.291, 0.9881, 0.7033], ["Sc", 0.9586, 0.4786, 0.7331], ["H", 0.9819, 0.6246, 0.2921], ["H", 0.6769, 0.7233, 0.2627], ["H", 0.8781, 0.0492, 0.265], ["H", 0.2261, 0.2001, 0.2717], ["H", 0.1508, 0.4245, 0.845], ["H", 0.8187, 0.9953, 0.8534], ["H", 0.0451, 0.8137, 0.9026], ["H", 0.3991, 0.8887, 0.8087]]}, "structure_after_r2scan": {"lattice_angstrom": [[11.424, 0.0, 0.0], [-5.712, 9.894, 0.0], [0.0, 0.0, 24.704]], "sites_fractional": [["W", 0.138, 0.7106, 0.0464], ["Se", 0.8047, 0.3776, 0.9788], ["Se", 0.8044, 0.3765, 0.1142], ["W", 0.3049, 0.0441, 0.0465], ["Se", 0.9713, 0.7107, 0.979], ["Se", 0.9714, 0.711, 0.1141], ["W", 0.1389, 0.2118, 0.0468], ["Se", 0.8057, 0.8779, 0.9782], ["Se", 0.8043, 0.8776, 0.1138], ["W", 0.3051, 0.5442, 0.0462], ["Se", 0.9725, 0.2111, 0.9785], ["Se", 0.9708, 0.2104, 0.1139], ["W", 0.4712, 0.8772, 0.0456], ["Se", 0.138, 0.544, 0.9786], ["Se", 0.1383, 0.544, 0.1139], ["W", 0.4719, 0.3777, 0.0465], ["Se", 0.1391, 0.0456, 0.9797], ["Se", 0.1382, 0.0442, 0.1143], ["W", 0.6384, 0.7118, 0.0457], ["Se", 0.3052, 0.3773, 0.9787], ["Se", 0.306, 0.3784, 0.1143], ["W", 0.805, 0.0439, 0.0457], ["Se", 0.4711, 0.7105, 0.978], ["Se", 0.4718, 0.7115, 0.1136], ["W", 0.6378, 0.2103, 0.0461], ["Se", 0.3038, 0.8774, 0.9784], ["Se", 0.3054, 0.8772, 0.1139], ["W", 0.8047, 0.5441, 0.0466], ["Se", 0.4711, 0.2107, 0.9786], ["Se", 0.4709, 0.21, 0.1137], ["W", 0.9714, 0.8777, 0.0463], ["Se", 0.6386, 0.5443, 0.9785], ["Se", 0.6382, 0.5462, 0.1135], ["W", 0.9715, 0.3773, 0.0463], ["Se", 0.6383, 0.0443, 0.9781], ["Se", 0.6382, 0.0429, 0.1129], ["Sc", 0.9484, 0.9643, 0.6608], ["O", 0.6905, 0.7992, 0.4755], ["Zr", 0.8156, 0.6713, 0.359], ["Zr", 0.8545, 0.5449, 0.4805], ["O", 0.2525, 0.5865, 0.3587], ["Sc", 0.563, 0.8283, 0.5271], ["O", 0.2027, 0.4793, 0.5838], ["Sc", 0.8608, 0.1691, 0.3468], ["O", 0.0156, 0.4285, 0.6621], ["Sc", 0.3317, 0.2104, 0.4723], ["Sc", 0.7656, 0.8777, 0.7545], ["O", 0.9012, 0.7854, 0.2951], ["O", 0.8459, 0.3861, 0.4285], ["O", 0.5936, 0.1448, 0.7267], ["O", 0.7589, 0.7325, 0.8069], ["Sc", 0.3403, 0.1046, 0.3559], ["O", 0.9713, 0.5294, 0.5524], ["O", 0.3744, 0.5626, 0.6769], ["Sc", 0.2531, 0.76, 0.3297], ["Sc", 0.3591, 0.9528, 0.5483], ["O", 0.6005, 0.1493, 0.421], ["O", 0.181, 0.1748, 0.4145], ["O", 0.7786, 0.2032, 0.6259], ["Sc", 0.2448, 0.342, 0.3649], ["O", 0.3709, 0.2469, 0.7206], ["O", 0.6571, 0.0396, 0.5225], ["O", 0.3096, 0.0196, 0.4462], ["O", 0.7365, 0.8784, 0.5809], ["Sc", 0.9645, 0.7908, 0.8114], ["Sc", 0.5805, 0.3128, 0.7313], ["O", 0.3901, 0.5078, 0.4085], ["O", 0.0618, 0.6033, 0.3102], ["O", 0.9232, 0.2433, 0.5154], ["Sc", 0.0219, 0.7192, 0.5891], ["Zr", 0.8373, 0.6353, 0.6961], ["O", 0.5183, 0.2415, 0.3091], ["Zr", 0.5786, 0.7381, 0.6547], ["O", 0.7326, 0.6123, 0.5167], ["O", 0.8951, 0.0693, 0.7183], ["O", 0.9938, 0.1471, 0.6151], ["O", 0.4124, 0.9703, 0.3398], ["O", 0.5336, 0.5531, 0.6044], ["Sc", 0.3555, 0.129, 0.6411], ["Sc", 0.433, 0.418, 0.6674], ["O", 0.845, 0.0123, 0.821], ["O", 0.8353, 0.0897, 0.4216], ["O", 0.2938, 0.095, 0.5528], ["O", 0.2152, 0.7793, 0.5782], ["Sc", 0.8463, 0.4024, 0.6219], ["Sc", 0.3517, 0.6425, 0.7513], ["O", 0.7219, 0.3601, 0.5269], ["O", 0.9578, 0.0973, 0.2946], ["Sc", 0.3059, 0.3142, 0.7916], ["O", 0.7867, 0.4184, 0.6998], ["O", 0.4082, 0.8459, 0.4934], ["Sc", 0.0652, 0.434, 0.5274], ["O", 0.6419, 0.6816, 0.3753], ["O", 0.149, 0.0584, 0.6571], ["O", 0.2416, 0.772, 0.411], ["O", 0.9729, 0.8695, 0.5934], ["O", 0.9068, 0.8743, 0.3943], ["O", 0.4675, 0.7719, 0.5988], ["O", 0.4505, 0.2743, 0.4033], ["Sc", 0.0201, 0.964, 0.3271], ["O", 0.6958, 0.5047, 0.4244], ["O", 0.5962, 0.6501, 0.2678], ["O", 0.0358, 0.6992, 0.6719], ["O", 0.3794, 0.4444, 0.3042], ["O", 0.1635, 0.313, 0.7303], ["O", 0.0508, 0.3146, 0.3767], ["O", 0.2207, 0.1648, 0.3116], ["O", 0.8941, 0.2784, 0.766], ["O", 0.7141, 0.4875, 0.3185], ["Sc", 0.2751, 0.6647, 0.6193], ["Sc", 0.3276, 0.652, 0.442], ["O", 0.1295, 0.5203, 0.4583], ["O", 0.6182, 0.5187, 0.7162], ["O", 0.3882, 0.5195, 0.801], ["O", 0.5675, 0.7231, 0.7432], ["Sc", 0.1852, 0.7725, 0.7368], ["O", 0.7059, 0.9756, 0.3292], ["Sc", 0.1783, 0.0277, 0.7404], ["Sc", 0.566, 0.5742, 0.4562], ["Sc", 0.6237, 0.4481, 0.5708], ["O", 0.7692, 0.7753, 0.6766], ["Sc", 0.3541, 0.4484, 0.5514], ["O", 0.8082, 0.5672, 0.6161], ["O", 0.4491, 0.0265, 0.6167], ["Sc", 0.4666, 0.9584, 0.693], ["O", 0.1495, 0.1288, 0.8001], ["Sc", 0.7645, 0.1488, 0.704], ["O", 0.5201, 0.3741, 0.8041], ["O", 0.6421, 0.9384, 0.6872], ["Sc", 0.5503, 0.452, 0.2729], ["O", 0.4352, 0.6193, 0.5033], ["Sc", 0.125, 0.3317, 0.6538], ["Zr", 0.5824, 0.5713, 0.7907], ["O", 0.5003, 0.8021, 0.3978], ["Zr", 0.0064, 0.1908, 0.7862], ["Zr", 0.4565, 0.6381, 0.3339], ["Sc", 0.0408, 0.4922, 0.3842], ["Zr", 0.8506, 0.8263, 0.5267], ["Sc", 0.1167, 0.8416, 0.4285], ["O", 0.3244, 0.7559, 0.688], ["O", 0.9793, 0.0232, 0.5091], ["Zr", 0.6654, 0.2718, 0.2558], ["O", 0.974, 0.8907, 0.8779], ["Sc", 0.7202, 0.886, 0.4006], ["O", 0.9576, 0.6463, 0.4051], ["O", 0.9644, 0.8833, 0.7372], ["Sc", 0.7419, 0.2139, 0.4806], ["Zr", 0.649, 0.3306, 0.3815], ["Sc", 0.1322, 0.1195, 0.5716], ["O", 0.919, 0.6156, 0.7685], ["O", 0.3973, 0.8433, 0.7755], ["O", 0.4109, 0.7599, 0.2865], ["O", 0.991, 0.7573, 0.5011], ["O", 0.6108, 0.383, 0.2146], ["O", 0.28, 0.3048, 0.6162], ["O", 0.1586, 0.8794, 0.793], ["O", 0.1436, 0.3267, 0.8425], ["O", 0.5343, 0.3184, 0.6372], ["Sc", 0.0246, 0.1738, 0.4569], ["Sc", 0.8138, 0.091, 0.5741], ["Sc", 0.4447, 0.9501, 0.4228], ["O", 0.5992, 0.0892, 0.2336], ["O", 0.4745, 0.3945, 0.5088], ["O", 0.1572, 0.5902, 0.7645], ["O", 0.1957, 0.2761, 0.512], ["Sc", 0.5463, 0.9539, 0.2914], ["O", 0.1592, 0.9157, 0.3512], ["O", 0.7787, 0.2832, 0.3232], ["O", 0.3033, 0.9793, 0.7034], ["Sc", 0.9692, 0.4679, 0.7402], ["H", 0.994, 0.6197, 0.2945], ["H", 0.6897, 0.7209, 0.264], ["H", 0.8817, 0.039, 0.2718], ["H", 0.2372, 0.1965, 0.2747], ["H", 0.1644, 0.4184, 0.8482], ["H", 0.8633, 0.9698, 0.8518], ["H", 0.0648, 0.9667, 0.8816], ["H", 0.4108, 0.8846, 0.8106]]}, "definitions": "The barrier for holes is the channel's valence edge less the insulator's, and that for electrons is the insulator's conduction edge less the channel's. By our own rule, the glass's valence edge passes over one filled level for every 20 anions, which in oxides usually puts it 0.2 to 0.7 eV under the highest, and with nitrogen can put it further. Its conduction edge passes over up to as many empty levels that are spread over fewer than ten atoms.", "run_times": ["r²SCAN and HSE06 on the channel in our DFT code, 2 runs (3 to 12 atoms): 24 to 45 s each on 16 vCPUs (AMD EPYC, Intel Xeon).", "melt, quench and vibrations of the glass with PET-MAD, 6 runs (104 atoms): 4,457 to 4,699 s each on 4 vCPUs (AMD EPYC).", "r²SCAN relaxation of the glass in our DFT code, 6 runs (104 atoms): 127 to 470 s each on 16 vCPUs (AMD EPYC, Intel Xeon).", "levels of the glass in our DFT code, once with HSE06 and twice with dielectric-dependent PBE0, 6 runs (104 atoms): 220 to 714 s each on 16 vCPUs (AMD EPYC, Intel Xeon).", "melt and quench of the film with PET-MAD, 16 runs (142 atoms): 1,875 to 2,496 s each on 4 vCPUs (AMD EPYC).", "relaxation of the sheet on the film with PET-MAD and D3, 16 runs (178 atoms): 267 to 753 s each on 4 vCPUs (AMD EPYC, Intel Xeon).", "r²SCAN+rVV10 relaxation of the stack in our DFT code, 16 runs (178 atoms): 90 to 401 s each on 16 vCPUs (AMD EPYC, Intel Xeon)."]}